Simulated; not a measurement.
{"formula": "Li4CdO3", "space_group": "R-3m", "property": "band gap", "method": {"name": "HSE06, without phonons or spin–orbit coupling, but for the values that name the coupling", "program": "dft", "known_error": "In our tests on crystals other than halides to which it gave 4 to 6 eV, HSE06 missed 14 measured band gaps by 0.4 eV on average, nearly always too narrow, and 28 edges of absorption by as much, either way."}, "notes": ["Coordinates of k are in the reciprocal axes of the conventional cell."], "structure": {"cell": {"a": 3.265, "c": 24.193}, "sites": [["Li", "6c", 0, 0, 0.1933], ["Li", "6c", 0, 0, 0.4177], ["Cd", "3a", 0, 0, 0], ["O", "3b", 0, 0, 0.5], ["O", "6c", 0, 0, 0.2744]], "relaxed_in": "r²SCAN", "starting_structure": "a calculated one from the Open Quantum Materials Database"}, "values": {"band_gap_eV": 4.13, "gap_type": "indirect", "valence_top_at": "zone-boundary point k = (0, 0, 1.5)", "conduction_bottom_at": "Γ", "least_direct_gap_eV": 4.22, "least_direct_gap_at": "Γ", "band_gap_with_spin_orbit_eV": 4.13}, "ground_state": {"method": "r²SCAN", "program": "dft", "energy_above_hull_meV_per_atom": 1, "band_gap_eV": 3.16, "magnetic_order": "none"}, "notes_on_the_results": {"notes": ["Spin–orbit coupling doesn't change the gap in r²SCAN on this structure, and so is taken not to change HSE06's."]}, "run_times": {"this_property": ["HSE06 single point with band energies (8 atoms, 100 k-points, bands at 2 k-points): 8 s on 16 vCPUs (Intel Xeon Platinum 8488C).", "r²SCAN+SOC single point with band energies (8 atoms, 121 k-points, with a search for the band edges over many further k-points): 6 s on 16 vCPUs (Intel Xeon).", "Together these used 3.7 vCPU-minutes.", "Of these, the runs added for a study of the band edges with spin–orbit coupling (methods run: r²SCAN+SOC) used 96 vCPU-seconds.", "A calculation may also rest on runs that weren't added for it."]}}